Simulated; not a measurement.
{"title": "On HfF₄(-111), one Hf atom takes 2 hfac in exchange for the surface's halide", "sort": "ligand exchange", "process": "A model of a step in thermal atomic layer etching. Materials and reagents are varied systematically, so this pair needn't be a known or workable etch.", "surface": "HfF₄(-111). The reacting atom is one of the top Hf atoms, chosen for its low coordination. It starts with 6 F as neighbours, of which 2 F are terminal.", "notation": "Each energy is that of its equation's right side less the left, so it's negative where energy is released. What isn't in square brackets is a gas. hfac is hexafluoroacetylacetonate.", "series": [{"series": "On fluorides and fluorinated surfaces, a metal atom takes 2 hfac in exchange for the surface's halide", "what_changes": "the surface", "here": "HfF₄(-111)"}, {"series": "On surfaces of HfF₄, a metal atom takes 2 hfac in exchange for the surface's halide", "what_changes": "the face or the site", "here": "HfF₄(-111)"}, {"series": "On HfF₄(-111), one Hf atom takes 2 of an anionic ligand in exchange for the surface's halide", "what_changes": "the ligand", "here": "hfac"}, {"series": "On HfF₄(-111), one Hf atom takes one hfac after another", "what_changes": "their number", "here": 2}], "method": {"slab": "The slab was cut from the crystal, at r²SCAN+rVV10's lattice, as a stoichiometric and nonpolar one whose ending the learned potential PET-MAD chose. Both its sides were relaxed in r²SCAN+rVV10 before its lowest atoms were held. For this record DFT relaxed all but the 69 held atoms of the slab's 195 (Hf₃₉F₁₅₆), in a periodic cell of 12.51 by 15.25 Å at 111° (1.78 nm²) that is 35 Å high.", "dft": "Plane-wave PAW DFT in our DFT code, with a cutoff of 570 eV (around which the plane waves fade out), the Γ point alone, Gaussian smearing of 0.02 eV and a dipole correction. Each gas is one molecule in a box, at the same cutoff. Structures were converged on r²SCAN+rVV10's own forces, to 0.03 eV/Å unless a doubt says otherwise, by our optimiser, in which a learned potential only chooses the next point. Each energy is then a single point with a search for lower electronic states, magnetic ones included. The values in HSE06-D3(BJ), rev-vdW-DF2, RPBE and ωB97M-V are such single points on r²SCAN+rVV10's structures, and not those methods' own minima or saddles. RPBE has no dispersion term, so can put a state that dispersion binds, as it does a large adsorbed molecule, far too high.", "search": "Each changed surface was searched with the potential PET-MAD-S 1.6, learned from r²SCAN without spin, with D3(BJ) added, in 144 to 480 relaxations from random starts, short hot dynamics, ligands placed anew and hops of anions. Only forms in which every ligand is whole and bonded to the reacting atom, and no other metal atom has moved by over 1.6 Å, were counted. Those counts include a deeper search, from new starts and with more moves of anions, for the surface with 2 hfac on its Hf atom and 2 F fewer and the surface without its Hf atom and 4 F. The vacancy was also searched without the limit on moves, which gained 0.1 eV at most. Molecules' shapes and spins were searched with the learned potential OrbMol-v2. DFT relaxed the lowest one or few of each, and its own lowest is given. A lower form may exist.", "crystal": "The bulk crystal is HfF₄ in the space group C2/c, relaxed in r²SCAN+rVV10, with a 3×3×4 mesh of k-points."}, "known_errors": ["This sort missed our check against the temperatures at which chlorosilanes and TiCl₄ begin to etch fluoride powders, which tests only an order. Over 17 cases, the energy of an atom's whole removal from one flat face in r²SCAN+rVV10 put 28 of 38 like pairs (74%) in the measured order, where the mark was 75% and chance gives 50%. Those cases rest on seven slabs, and no other ligand or sort of surface was tested.", "A search with twice the effort and another seed led DFT to a form of one of the changed surfaces over 0.1 eV lower in 11 of 46 repeated cases (by up to 1.33 eV). Those repeats were made without any deeper search. On halides, slabs with 1.5 to 2.1 times the atoms changed 12 cases' energies by 0.076 eV on average (2.1% of their mean size), and by at most 0.22. VASP, on the same structures and where it found the same total moments, changed 26 cases' energies by 0.035 eV on average (1.3% of their mean size), and by at most 0.18. A finer k-mesh changed 24 cases' energies by 0.007 eV on average (0.2% of their mean size), and by at most 0.08.", "With two or more ligands on the atom, one search alone can miss a far lower form. ", "Molecules and crystals passed our check of the changes between like cases, against measured or tabulated enthalpies, which include the vibrations that these energies lack. r²SCAN+rVV10's mean errors, with their shares of the enthalpies' mean size, were 0.17 eV (5%) for 19 sublimations of halides, 0.10 eV (9%) for 13 gaseous dimers and adducts, 0.31 eV (33%) for 9 gas reactions that each exchange two to four F for Cl (half of it from InF₃ alone) and 0.33 eV (35%) for 4 reactions that form gaseous acetylacetonates. In the first two groups its values mostly lie above the enthalpies. On r²SCAN+rVV10's structures the four shares were 4, 8, 50 and 52% in HSE06-D3(BJ); 11, 10, 39 and 46% in rev-vdW-DF2; 43, 42, 41 and 53% in RPBE; 4, 5, 35 and 24% in ωB97M-V.", "Energies are electronic ones, extrapolated to no smearing, with no zero-point, thermal or entropy terms and no spin–orbit coupling. They hold for this slab and coverage, and the slab's size wasn't varied for this case.", "These are differences between minima. No barrier was calculated, nor any decomposition of the ligands, and each gas is the one written molecule, though some would condense or form larger ones."], "values": [{"quantity": "energy to take up the last ligand from its acid", "definition": "[the surface with 1 hfac on its Hf atom and 1 F fewer] + Hhfac → [the surface with 2 hfac on its Hf atom and 2 F fewer] + HF", "eV": {"r²SCAN+rVV10": -0.4, "HSE06-D3(BJ)": -0.32, "rev-vdW-DF2": -0.2, "RPBE": 0.67, "ωB97M-V": -0.48}, "agreement": "The 4 methods with dispersion agree on the sign, and span 0.28 eV, or 70% of r²SCAN+rVV10's value. RPBE, without dispersion, has the opposite sign to r²SCAN+rVV10."}, {"quantity": "energy for the atom to leave with its ligands", "definition": "[the surface with 2 hfac on its Hf atom and 2 F fewer] → [the surface without its Hf atom and 4 F] + HfF₂(hfac)₂", "eV": {"r²SCAN+rVV10": 3.45, "HSE06-D3(BJ)": 3.14, "rev-vdW-DF2": 2.57, "RPBE": 0.17, "ωB97M-V": 3.43}, "agreement": "The 4 methods with dispersion agree on the sign, and span 0.88 eV, or 26% of r²SCAN+rVV10's value. RPBE, without dispersion, has the same sign as r²SCAN+rVV10."}, {"quantity": "energy for the atom to leave as its plain halide", "definition": "[the starting surface] → [the surface without its Hf atom and 4 F] + HfF₄", "eV": {"r²SCAN+rVV10": 2.96, "HSE06-D3(BJ)": 2.79, "rev-vdW-DF2": 2.35, "RPBE": 1.16, "ωB97M-V": 2.95}, "agreement": "The 4 methods with dispersion agree on the sign, and span 0.61 eV, or 21% of r²SCAN+rVV10's value. RPBE, without dispersion, has the same sign as r²SCAN+rVV10."}, {"quantity": "energy of the whole removal from this site", "definition": "[the starting surface] + 2 Hhfac → [the surface without its Hf atom and 4 F] + HfF₂(hfac)₂ + 2 HF", "eV": {"r²SCAN+rVV10": 2.43, "HSE06-D3(BJ)": 2.35, "rev-vdW-DF2": 2.05, "RPBE": 1.49, "ωB97M-V": 2.32}, "agreement": "The 4 methods with dispersion agree on the sign, and span 0.38 eV, or 16% of r²SCAN+rVV10's value. RPBE, without dispersion, has the same sign as r²SCAN+rVV10."}, {"quantity": "energy of the whole removal from the bulk crystal", "definition": "[one Hf atom's share of the bulk crystal] + 2 Hhfac → HfF₂(hfac)₂ + 2 HF", "eV": {"r²SCAN+rVV10": 2.2, "HSE06-D3(BJ)": 1.94, "rev-vdW-DF2": 1.68, "RPBE": 0.81, "ωB97M-V": 2.14}, "agreement": "The 4 methods with dispersion agree on the sign, and span 0.52 eV, or 24% of r²SCAN+rVV10's value. RPBE, without dispersion, has the same sign as r²SCAN+rVV10."}], "states": {"about": "All of these are r²SCAN+rVV10's, unless a key names another method. An atom's number is its place in the cell, and a bonded neighbour is any atom within about 1.3 times the sum of the covalent radii. A slab's gap and edges are those of the whole thin slab at its k-points, surface states and underside included, so they aren't the material's own. Where a molecule has no bound empty level, its LUMO is a state of its box. The dipole is the whole cell's, and is positive where its positive end is on top. Numbers differ from state to state. Positions are those of the reacting atom, its ligands and their bonded neighbours, or of the atoms around a vacancy, with the vacuum along +z.", "each": [{"state": "the starting surface", "formula": "Hf₃₉F₁₅₆", "bonded_neighbours_Å": {"Hf13": "F174 1.88, F175 1.88, F153 2.07, F76 2.08, F77 2.09, F82 2.13"}, "bonds_that_tie_it_to_the_surface_Å": {"Hf13": [2.07, 2.08, 2.09, 2.13]}, "bader_charges_e": {"Hf13": 2.89}, "gap_eV": {"r²SCAN+rVV10": 6.02, "HSE06-D3(BJ)": 7.61}, "band_edges_from_the_vacuum_eV": {"r²SCAN+rVV10": {"highest_filled": -10.51, "lowest_empty": -4.49}, "HSE06-D3(BJ)": {"highest_filled": -11.7, "lowest_empty": -4.09}}, "dipole_e_Å": -0.11, "positions_Å": "Hf13 6.33 10.29 19.48; F76 5.63 12.05 18.63; F77 7.32 10.35 17.64; F82 4.81 9.64 18.13; F153 6.89 8.31 19.21; F174 7.81 11.00 20.38; F175 5.08 10.06 20.86"}, {"state": "the surface with 1 hfac on its Hf atom and 1 F fewer", "formula": "Hf₃₉C₅HO₂F₁₆₁", "other_starts_relaxed_by_dft_lie_higher_by_eV": [0.02, 0.02], "bonded_neighbours_Å": {"Hf13": "F174 1.88, F82 2.10, F77 2.11, F153 2.12, F76 2.15, O195 2.07, O207 2.12"}, "bonds_that_tie_it_to_the_surface_Å": {"Hf13": [2.1, 2.11, 2.12, 2.15]}, "ligands'_bonds_to_metal_atoms_Å": ["hfac: O195–Hf13 2.07, O207–Hf13 2.12"], "rise_from_its_starting_place_Å": 0.05, "bader_charges_e": {"Hf13": 2.88, "O195": -1.22, "O207": -1.2, "sum over the ligands": -0.64}, "gap_eV": {"r²SCAN+rVV10": 3.56, "HSE06-D3(BJ)": 4.42}, "dipole_e_Å": 0.37}, {"state": "the surface with 2 hfac on its Hf atom and 2 F fewer", "formula": "Hf₃₉C₁₀H₂O₄F₁₆₆", "other_starts_relaxed_by_dft_lie_higher_by_eV": [0.0, 0.1, 0.28], "bonded_neighbours_Å": {"Hf13": "O194 2.10, O208 2.12, O206 2.13, O220 2.13, F82 2.13, F77 2.14, F76 2.14, F153 2.15"}, "bonds_that_tie_it_to_the_surface_Å": {"Hf13": [2.13, 2.14, 2.14, 2.15]}, "ligands'_bonds_to_metal_atoms_Å": ["hfac: O194–Hf13 2.10, O206–Hf13 2.13", "hfac: O208–Hf13 2.12, O220–Hf13 2.13"], "rise_from_its_starting_place_Å": 0.08, "bader_charges_e": {"Hf13": 2.89, "O194": -1.2, "O206": -1.21, "O208": -1.21, "O220": -1.21, "sum over the ligands": -1.32}, "gap_eV": {"r²SCAN+rVV10": 3.28, "HSE06-D3(BJ)": 4.13}, "band_edges_from_the_vacuum_eV": {"r²SCAN+rVV10": {"highest_filled": -7.81, "lowest_empty": -4.53}, "HSE06-D3(BJ)": {"highest_filled": -8.32, "lowest_empty": -4.19}}, "dipole_e_Å": 0.49, "positions_Å": "Hf13 6.27 10.29 19.56; F76 5.55 12.00 18.47; F77 7.23 10.36 17.65; F82 4.87 9.60 18.11; F153 6.88 8.29 19.05; O194 8.20 11.05 19.85; C195 9.06 10.95 20.77; C196 10.18 12.00 20.73; F197 10.12 12.73 19.61; F198 10.04 12.81 21.78; F199 11.39 11.43 20.80; C200 9.04 10.06 21.83; C201 7.92 9.27 22.04; C202 7.88 8.26 23.19; F203 6.80 8.48 23.95; F204 8.97 8.34 23.96; F205 7.80 7.03 22.69; O206 6.86 9.30 21.35; H207 9.87 10.02 22.52; O208 4.45 9.80 20.53; C209 3.80 10.27 21.51; C210 2.75 9.34 22.12; F211 3.32 8.73 23.18; F212 2.35 8.40 21.27; F213 1.68 10.01 22.57; C214 4.01 11.51 22.11; C215 5.12 12.25 21.75; C216 5.37 13.63 22.38; F217 6.62 13.70 22.85; F218 4.52 13.88 23.39; F219 5.21 14.58 21.45; O220 6.02 11.91 20.93; H221 3.34 11.86 22.88"}, {"state": "Hhfac", "formula": "C₅H₂O₂F₆", "bonded_neighbours_Å": {"H1": "O14 1.01"}, "bader_charges_e": {"H1": 0.65, "O14": -1.16}}, {"state": "HF", "formula": "HF", "bonded_neighbours_Å": {"H1": "F2 0.92"}, "bader_charges_e": {"H1": 0.72, "F2": -0.72}}, {"state": "the surface without its Hf atom and 4 F", "formula": "Hf₃₈F₁₅₂", "other_starts_relaxed_by_dft_lie_higher_by_eV": [0.0, 0.03, 0.03, 0.12], "bonded_neighbours_Å": {"F170": "Hf32 2.03, Hf9 2.42", "F75": "Hf35 2.17, Hf11 2.18", "Hf9": "8 F at 1.87 to 2.57", "Hf35": "F174 1.87, F149 2.04, F161 2.04, F155 2.13, F139 2.15, F75 2.17, F152 2.21", "Hf32": "F170 2.03, F152 2.04, F79 2.04, F80 2.07, F73 2.10, F154 2.11, F142 2.14", "F149": "Hf35 2.04, Hf20 2.21", "Hf20": "8 F at 1.90 to 2.27"}, "gap_eV": {"r²SCAN+rVV10": 6.05, "HSE06-D3(BJ)": 7.62}, "dipole_e_Å": 0.03, "positions_Å": "Hf9 4.80 12.93 17.19; Hf20 10.87 8.55 17.15; Hf32 4.08 8.89 16.50; Hf35 7.25 6.85 17.81; F75 7.18 8.93 17.17; F149 9.14 7.55 18.10; F170 4.79 10.53 17.47"}, {"state": "HfF₂(hfac)₂", "formula": "HfC₁₀H₂O₄F₁₄", "bonded_neighbours_Å": {"Hf1": "F3 1.89, F2 1.89, O30 2.09, O16 2.09, O4 2.20, O18 2.20"}, "bader_charges_e": {"Hf1": 2.81, "F2": -0.7, "F3": -0.7, "O4": -1.22, "O16": -1.22, "O18": -1.22, "O30": -1.22}, "homo_lumo_gap_eV": {"r²SCAN+rVV10": 3.33, "HSE06-D3(BJ)": 4.17}, "positions_Å": "Hf1 8.13 10.56 8.05; F2 8.10 10.43 6.16; F3 6.39 10.01 8.55; O4 8.73 10.68 10.16; C5 9.61 10.05 10.81; C6 9.94 10.67 12.17; F7 10.44 11.90 11.98; F8 8.83 10.79 12.91; F9 10.83 9.96 12.86; C10 10.28 8.89 10.39; C11 9.98 8.32 9.17; C12 10.65 7.00 8.76; F13 9.71 6.07 8.55; F14 11.48 6.54 9.71; F15 11.34 7.17 7.64; O16 9.18 8.77 8.29; H17 10.99 8.43 11.05; O18 10.14 11.45 7.98; C19 10.55 12.58 8.35; C20 12.08 12.68 8.44; F21 12.52 11.81 9.37; F22 12.64 12.35 7.28; F23 12.50 13.90 8.79; C24 9.77 13.69 8.67; C25 8.39 13.62 8.58; C26 7.54 14.87 8.84; F27 6.72 14.65 9.87; F28 6.80 15.15 7.77; F29 8.29 15.94 9.13; O30 7.70 12.60 8.29; H31 10.24 14.62 8.95"}, {"state": "HfF₄", "formula": "HfF₄", "bonded_neighbours_Å": {"Hf1": "F5 1.89, F2 1.89, F4 1.89, F3 1.89"}, "bader_charges_e": {"Hf1": 2.78, "F5": -0.69}}]}, "run_times": ["r²SCAN+rVV10 relaxation in our DFT code, with the learned potential PET-MAD choosing the steps, 18 runs (190 to 221 atoms): 114 to 1,067 s each on 16 vCPUs (AMD EPYC, Intel Xeon).", "r²SCAN+rVV10 single point in our DFT code, with a search for lower electronic states, 18 runs (190 to 221 atoms): 252 to 1,373 s each on 16 vCPUs (AMD EPYC, Intel Xeon).", "search for low forms with the learned potential PET-MAD and D3(BJ), 8 runs (190 to 221 atoms): 4,621 to 8,924 s each on 16 vCPUs (AMD EPYC).", "rev-vdW-DF2 single point in our DFT code, with a search for lower electronic states, 5 runs (190 to 221 atoms): 109 to 279 s each on 16 vCPUs (AMD EPYC, Intel Xeon).", "RPBE single point in our DFT code, with a search for lower electronic states, 5 runs (190 to 221 atoms): 137 to 365 s each on 16 vCPUs (AMD EPYC, Intel Xeon).", "HSE06-D3(BJ) single point in our DFT code, with a search for lower electronic states, 2 runs (195 to 208 atoms): 31 to 35 s each on one H200.", "ωB97M-V single point in our DFT code, with a search for lower electronic states, 2 runs (195 to 208 atoms): 111 to 129 s each on one H200.", "HSE06-D3(BJ) single point in our DFT code, with a search for lower electronic states, 3 runs (190 to 221 atoms): 33 to 42 s each on one H100.", "ωB97M-V single point in our DFT code, with a search for lower electronic states, 3 runs (190 to 221 atoms): 108 to 136 s each on one H100.", "search for a molecule's low forms with the learned potential OrbMol-v2, 4 runs (2 to 31 atoms): 16 to 145 s each on 8 vCPUs (AMD EPYC, Intel Xeon).", "r²SCAN+rVV10 relaxation of a molecule in our DFT code, with the learned potential OrbMol-v2 choosing the steps, 4 runs (2 to 31 atoms): 12 to 43 s each on 16 vCPUs (AMD EPYC).", "r²SCAN+rVV10 single point of a molecule in our DFT code, with a search for lower electronic states, 2 runs (15 to 31 atoms): 29 to 65 s each on 16 vCPUs (AMD EPYC).", "rev-vdW-DF2 single point of a molecule in our DFT code, with a search for lower electronic states, 2 runs (15 to 31 atoms): 20 to 54 s each on 16 vCPUs (AMD EPYC).", "RPBE single point of a molecule in our DFT code, with a search for lower electronic states, 2 runs (15 to 31 atoms): 13 to 28 s each on 16 vCPUs (AMD EPYC).", "HSE06-D3(BJ) single point of a molecule in our DFT code, with a search for lower electronic states, 3 runs (5 to 31 atoms): 11 to 19 s each on one H200.", "ωB97M-V single point of a molecule in our DFT code, with a search for lower electronic states, 2 runs (15 to 31 atoms): 22 to 55 s each on one H200.", "r²SCAN+rVV10 single point of a molecule in our DFT code, with a search for lower electronic states, 2 runs (2 to 5 atoms): 32 to 57 s each on 8 vCPUs (AMD EPYC).", "rev-vdW-DF2 single point of a molecule in our DFT code, with a search for lower electronic states, 2 runs (2 to 5 atoms): 18 to 22 s each on 8 vCPUs (AMD EPYC).", "RPBE single point of a molecule in our DFT code, with a search for lower electronic states, 2 runs (2 to 5 atoms): 9 to 11 s each on 8 vCPUs (AMD EPYC).", "HSE06-D3(BJ) single point of a molecule in our DFT code, with a search for lower electronic states (2 atoms): 19 s on 8 vCPUs (AMD EPYC).", "ωB97M-V single point of a molecule in our DFT code, with a search for lower electronic states (2 atoms): 66 s on 8 vCPUs (AMD EPYC).", "ωB97M-V single point of a molecule in our DFT code, with a search for lower electronic states (5 atoms): 17 s on one H100.", "r²SCAN+rVV10 single point of the bulk crystal in our DFT code, with a search for lower electronic states (30 atoms): 32 s on 16 vCPUs (AMD EPYC).", "rev-vdW-DF2 single point of the bulk crystal in our DFT code, with a search for lower electronic states (30 atoms): 13 s on 16 vCPUs (AMD EPYC).", "RPBE single point of the bulk crystal in our DFT code, with a search for lower electronic states (30 atoms): 12 s on 16 vCPUs (AMD EPYC).", "HSE06-D3(BJ) single point of the bulk crystal in our DFT code, with a search for lower electronic states (30 atoms): 26 s on one H200.", "ωB97M-V single point of the bulk crystal in our DFT code, with a search for lower electronic states (30 atoms): 43 s on one H200."]}